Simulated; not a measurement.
{"formula": "Na5AlO4", "space_group": "Pmmn", "property": "relaxed structure and formation energy", "method": {"name": "r²SCAN", "program": "dft", "known_error": "On oxides and halides in our tests, it missed measured formation enthalpies by 0.07 eV per atom and volumes by 1% on average. Its competing phases and elements may have used any of our builds. Put on one zero, their energies agreed within 0.13 meV per atom in nine of ten, but about one magnetic run in fifty ended in another state."}, "notes": ["A learned potential took the relaxation's first steps, and DFT finished it. No distortion of lower symmetry was looked for, except any that an order of spins or orbitals brings, so the crystal may be unstable against one.", "The hull is built from a list of measured and predicted phases of these elements, in the same method. Most of those were relaxed by a learned potential and then loosely by DFT, which in a few left the potential's cell as it was.", "A label such as Na1 counts that element's sites, in the structure's order.", "The formation energy is relative to bcc Na, fcc Al and O₂ molecules.", "The gap in r²SCAN is typically 20 to 30% too narrow, by our tests."], "structure": {"origin_choice": 2, "cell": {"a": 7.01, "b": 7.218, "c": 5.36}, "sites": [["Na", "2a", 0.25, 0.25, 0.178], ["Na", "8g", 0.0127, 0.5582, 0.2595], ["Al", "2b", 0.25, 0.75, 0.7827], ["O", "4e", 0.25, 0.5409, 0.9663], ["O", "4f", 0.5349, 0.25, 0.3983]], "relaxed_in": "r²SCAN", "before_relaxation": {"source": "a calculated one from the Open Quantum Materials Database", "space_group": "Pmmn", "origin_choice": 2, "cell": {"a": 7.011, "b": 7.246, "c": 5.358}, "sites": [["Na", "2a", 0.25, 0.25, 0.1795], ["Na", "8g", 0.0123, 0.5589, 0.2594], ["Al", "2b", 0.25, 0.75, 0.7822], ["O", "4e", 0.25, 0.5402, 0.9668], ["O", "4f", 0.5338, 0.25, 0.3997]]}}, "values": {"formation_energy_eV_per_atom": -1.98, "energy_above_hull_meV_per_atom": 7, "cohesive_energy_eV_per_atom": 4.01, "band_gap_eV": 3.06, "gap_is_direct": true, "least_direct_gap_eV": 3.06, "density_g_per_cm3": 2.52, "volume_Å3_per_atom": 13.56, "magnetic_order": "none", "dimensions_of_bonding": 3, "is_polar": false, "nearest_neighbours_Å": {"Al–O": 1.79, "Na–O": 2.29}, "neighbours": {"Na1": "4 O (2 at 2.32 and 2 at 2.39 Å) [NaO₄ tetrahedron, angles 104 to 123°]", "Na2": "4 O at 2.29 to 2.37 Å [NaO₄, with angles of 76 to 131°]", "Al": "4 O (2 at 1.79 and 2 at 1.80 Å) [AlO₄ tetrahedron, angles 107 to 114°]", "O1": "1 Al at 1.80 Å and 5 Na (2 at 2.29, 2 at 2.32 and 1 at 2.39 Å)", "O2": "1 Al at 1.79 Å and 5 Na (2 at 2.30, 1 at 2.32 and 2 at 2.37 Å)"}, "shortest_distances_of_other_pairs_Å": {"Na–Na": 2.72, "Na–Al": 2.9}, "lowest_mixture_of_other_formulas": [{"formula": "Na8Al2O7", "space_group": "P2_1/c", "share_of_atoms": 0.85, "formation_energy_eV_per_atom": -2.096, "structure_is_by_analogy": true}, {"formula": "Na2O", "space_group": "Fm-3m", "share_of_atoms": 0.15, "formation_energy_eV_per_atom": -1.356, "structure_is_from": "the Materials Project"}], "energy_above_that_mixture_meV_per_atom": 5}, "measured": ["Measured on Na5AlO4 (Pbca): volume 13.29 Å³/atom (diffraction)."], "notes_on_the_results": {"notes": ["Through its 4 O, Na1 shares edges with 4 Na, and corners with 8 Na (Na–O–Na 89 to 110°) and 4 Al. Through its 4 O, Na2 shares edges with 3 Na and 1 Al, and corners with 10 Na (Na–O–Na 74 to 162°) and 2 Al. Through its 4 O, Al shares edges with 4 Na, and corners with 12 Na.", "The crystal lies 7 meV per atom above another structure of this formula, a measured one (COD 7117899) in space group Pbca. That structure has a formation energy of −1.987 eV per atom and 13.2 Å³ per atom, and is listed with 80 atoms in its primitive cell. On its own mesh of k-points, that structure's gap is 3.2 eV in r²SCAN.", "The relaxed crystal is itself among the listed phases, one built by analogy with a form of Na₅InO₄.", "No moments survive from a start with parallel spins.", "The band gap is direct, at Γ."]}, "run_times": {"relaxation_and_ground_state": ["The learned potential PET-MAD, first guess at the structure, which DFT may not use (20 atoms): 12 s on 4 vCPUs (AMD EPYC).", "r²SCAN single point, 2 runs (20 atoms): 23 s (160 k-points) and 41 s (48 k-points, spin-polarised) on 4 vCPUs (Intel Xeon).", "r²SCAN relaxation (20 atoms, 48 k-points, 5 steps): 12 s on 16 vCPUs (Intel Xeon).", "r²SCAN single point with band energies (20 atoms, 48 k-points, bands at 75 k-points): 10 s on 16 vCPUs (Intel Xeon).", "r²SCAN single point with band energies (20 atoms, 48 k-points, bands at 4 k-points): 12 s on 4 vCPUs (Intel Xeon).", "Together these used 12 vCPU-minutes."]}}